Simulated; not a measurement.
{"material": "amorphous In₂O₃", "defect": "interstitial Cu", "method": "These results are calculated by density functional theory, in the hybrid HSE06 unless a key names another functional. The film is modelled by 6 periodic cells, with no surface, which were chosen from 8 for a low energy and a wide gap. First the learned potential PET-MAD-S 1.6 quenched them from the melt at about 60 K/ps, with springs to keep hot anions from pairing. r²SCAN then aged each by keeping whichever of over 100 local disturbances lowered it, and r²SCAN+rVV10 relaxed it to zero stress. Plain r²SCAN then relaxed its atoms once more. Each site is a random hollow of a cell. The film only relaxes about the defect, and isn't melted or annealed with it, so an impurity that was there during growth may be bonded otherwise. The search can move the defect by a bond or more, and to another place at each charge. Our plane-wave PAW DFT code relaxed each charge at fixed volume and spin, first in r²SCAN (500 eV) from distorted starts and from the neighbouring charges' structures, and then in HSE06 (450 eV) from the best of those, at the k-point (¼, ¼, ¼), with Γ too for the band edges. Spin–orbit coupling and zero-point motion are left out. Charged cells have Kumagai and Oba's correction, and vertical levels that of Gake et al., both in our own code, with the film's dielectric constants from perturbation theory in r²SCAN, at Γ in one to three of its cells.", "known_error": "In our tests, mostly on vacancies, H and main-group guests in oxides and nitrides, a site's thermodynamic level in HSE06 moved by 0.05 eV in VASP at the same structures (root mean square), by 0.2 in a cell four times as large, and by 0.2 with 60% more starts, which moved a mean of six sites by 0.1. Most hardly moved, and a few by 1 eV or more. Those starts moved HSE06's vertical levels by 0.4 eV, and formation energies in both HSE06 and r²SCAN by 0.2, apart from two sites in Si₃N₄. Where we compared them, HSE06's gaps of such cells lay from about 1.5 eV under measured ones (SiO₂ and AlN) to about 1 over (Nb₂O₅), so whether a level near an edge is in a real film's gap isn't settled.", "check_against_measurements": "In HSE06, eleven vertical levels in amorphous oxides were 0.9 eV from measured absorption, photoemission and detrapping energies (root mean square), which misses our bar of 0.6, though an absorption also has the attraction that these leave out. The error in a change was 1.2 eV, against 2.1 for predicting none. HSE06's thermodynamic levels in two silicate glasses failed against redox potentials in melts: under 80% of pairs were in order, and changes were worse than predicting none. A melt compensates each charge and these cells don't, and the errors follow the defect's charge, by about 1 eV for each unit.", "definitions": "A level is the Fermi level at which two relaxed charges are equal in energy, whatever barrier lies between them. A vertical level keeps the atoms of its first charge, and has no attraction between electron and hole. Each method's edges are its own highest filled and lowest empty levels of the same cell with nothing added. They can be tail states, and they and the film's own traps can lie on the miscoordinated atoms that a fast quench leaves. U is the level at which a charge gains an electron less that at which it loses one. It is given only at sites where every carrier is on or beside the defect, and the spin on the Cu changes in both steps with no bond between anions made or broken, so its mean needn't be the difference of the mean levels. A carrier counts as spread if under about half of it lies in a sphere of 15 atoms' volume. So small a cell can't hold a shallow, hydrogen-like state. A state with no unpaired electron is spin-restricted. Each method has its own state of each charge, which is the lowest that it found, except that one with a spread carrier has to be 0.7 eV lower to count, and one with a carrier trapped elsewhere 0.5 eV. Charges that weren't tried can be lower, as the film itself can trap further carriers. A bond is any contact within 0.45 Å of the covalent radii's sum that no third atom bridges at over 80°. Formation energies have the Fermi level at the method's own valence edge, and exchange atoms with fcc Cu. They leave out what the glass itself gained, where undoing the defect shows a gain. If the Cu held all the change, its formal valence would be the charge. An atom's spin or share is that in its Voronoi cell.", "charges_tried": ["+3", "+2", "+1", "0", "−1"], "site": "1 of 6", "place_angstrom": [3.8, 10.09, 7.69], "the_host_cells_atoms_by_number_of_bonds_in_r2scan": {"In": {"5": 13, "6": 28, "7": 1}, "O": {"3": 12, "4": 51}}, "structure_before_relaxing_made_from_the_r2scan_host": {"lattice_angstrom": [[11.032, 0.12, -0.12], [0.121, 11.403, -0.137], [-0.122, -0.139, 10.785]], "positions_angstrom": {"In1": [1.84, 6.7, 9.29], "In2": [9.65, 4.87, 6.31], "In3": [7.88, 2.33, 7.94], "In4": [6.54, 10.0, 7.52], "In5": [6.27, 4.1, 5.9], "In6": [9.14, 10.82, 5.7], "In7": [10.49, 5.0, 2.98], "In8": [1.48, 9.78, 8.03], "In9": [4.71, 3.44, 9.56], "In10": [9.07, 2.32, 4.21], "In11": [7.63, 8.54, 10.56], "In12": [1.3, 7.07, 5.53], "In13": [3.9, 9.38, 10.35], "In14": [7.4, 5.58, 8.67], "In15": [5.98, 8.79, 2.44], "In16": [9.4, 11.39, 9.0], "In17": [10.43, 6.89, 0.0], "In18": [6.09, 0.4, -0.04], "In19": [8.51, 10.86, 2.52], "In20": [4.2, 5.75, 4.13], "In21": [5.63, 0.68, 4.68], "In22": [3.38, 11.33, 2.55], "In23": [8.11, 2.72, 0.98], "In24": [0.84, 10.87, 4.02], "In25": [10.73, 3.53, 9.24], "In26": [0.56, 1.65, 6.93], "In27": [2.47, 4.25, 6.71], "In28": [9.64, 7.98, 3.02], "In29": [0.61, 9.61, 0.47], "In30": [5.18, 3.11, 2.17], "In31": [4.46, 6.92, 7.6], "In32": [0.08, 1.75, 1.26], "In33": [7.37, 5.61, 2.56], "In34": [3.83, 9.44, 5.34], "In35": [2.07, 2.82, 3.87], "In36": [2.38, 7.63, 2.38], "In37": [2.73, 0.99, 10.05], "In38": [7.23, 7.51, 5.22], "In39": [3.84, 1.33, 7.13], "In40": [9.63, 8.28, 7.76], "In41": [2.28, 4.39, 0.65], "In42": [5.04, 6.34, 0.45], "O43": [11.32, 8.32, 9.04], "O44": [1.25, 2.34, 10.48], "O45": [8.19, 3.18, 5.94], "O46": [7.68, 1.35, 9.94], "O47": [2.03, 0.44, 7.96], "O48": [2.35, 4.81, 4.66], "O49": [10.49, 6.82, 6.45], "O50": [4.59, 5.3, 6.25], "O51": [3.22, 8.25, 8.75], "O52": [1.77, 9.74, 2.3], "O53": [2.76, 11.08, 4.61], "O54": [3.21, 3.07, 8.21], "O55": [5.43, 2.2, 6.05], "O56": [7.74, 0.29, 7.35], "O57": [4.25, 8.27, 1.21], "O58": [9.4, 1.28, 2.34], "O59": [3.17, 7.62, 4.33], "O60": [4.07, -0.02, 0.77], "O61": [2.27, 2.23, 5.83], "O62": [5.77, 9.8, 9.49], "O63": [5.76, 6.7, 9.25], "O64": [0.51, 6.91, 3.53], "O65": [2.31, 6.27, 7.27], "O66": [6.32, 3.76, 8.32], "O67": [4.71, 1.2, 9.24], "O68": [3.56, 5.47, -0.8], "O69": [9.75, 8.83, 0.98], "O70": [7.11, 10.25, 1.09], "O71": [8.75, 7.01, 9.4], "O72": [9.45, 6.16, 1.63], "O73": [8.15, 9.0, 6.35], "O74": [1.39, 7.55, 0.58], "O75": [6.29, 4.51, 0.84], "O76": [9.89, 3.36, 0.29], "O77": [3.86, 2.96, 0.55], "O78": [7.71, 0.51, 4.41], "O79": [5.44, 8.33, 6.4], "O80": [8.49, 3.82, 2.78], "O81": [10.48, 10.32, 7.35], "O82": [6.51, 1.6, 1.68], "O83": [0.45, 3.77, 7.38], "O84": [7.8, 9.0, 3.48], "O85": [1.85, 9.01, 6.16], "O86": [5.81, 4.33, 3.77], "O87": [10.61, 3.81, 4.65], "O88": [10.48, 0.92, 5.24], "O89": [7.49, 5.86, 6.55], "O90": [0.61, 5.17, 10.15], "O91": [10.02, 1.73, 8.23], "O92": [4.06, 1.83, 3.42], "O93": [5.01, 10.98, 6.34], "O94": [8.71, 6.36, 4.12], "O95": [8.34, 9.6, 8.96], "O96": [6.86, 7.3, 1.11], "O97": [2.03, 10.34, 10.03], "O98": [5.9, 6.99, 3.65], "O99": [10.11, 9.96, 3.85], "O100": [1.35, 1.07, 2.79], "O101": [1.04, 3.75, 2.24], "O102": [5.05, 10.3, 3.54], "O103": [3.52, 5.69, 2.01], "O104": [8.98, 4.29, 8.34], "O105": [10.66, 11.5, -0.05], "Cu106": [3.8, 10.09, 7.69]}}, "gap_in_hse06_ev": 2.2, "gap_in_r2scan_ev": 1.18, "levels": [{"charges": "+3/+2", "above_valence_edge_in_hse06_ev": 0.62, "below_conduction_edge_in_hse06_ev": 1.57, "above_valence_edge_in_r2scan_ev": 0.2}, {"charges": "+2/+1", "above_valence_edge_in_hse06_ev": 1.71, "below_conduction_edge_in_hse06_ev": 0.48, "above_valence_edge_in_r2scan_ev": 0.9}, {"charges": "+1/0", "above_valence_edge_in_hse06_ev": null, "below_conduction_edge_in_hse06_ev": null, "notes_on_hse06": ["Here there is no value, as a carrier is spread over the cell at charge 0."]}, {"charges": "0/−1", "above_valence_edge_in_hse06_ev": null, "below_conduction_edge_in_hse06_ev": null, "notes_on_hse06": ["Here there is no value, as a carrier is spread over the cell at charge 0 and −1."]}], "vertical_levels": [{"from_charge": "+3", "to_charge": "+2", "above_valence_edge_in_hse06_ev": 1.61, "below_conduction_edge_in_hse06_ev": 0.58}, {"from_charge": "+2", "to_charge": "+1", "above_valence_edge_in_hse06_ev": 2.8, "below_conduction_edge_in_hse06_ev": -0.6, "notes_on_hse06": ["Here it lies within the conduction band."]}, {"from_charge": "+1", "to_charge": "+2", "above_valence_edge_in_hse06_ev": 0.63, "below_conduction_edge_in_hse06_ev": 1.56}], "u_by_charge_in_hse06_ev": {"+2": 1.09}, "states_in_hse06": [{"charge": "+3", "unpaired_electrons": 0, "carriers": "on or beside the defect", "lowest_of_the_charges_tried_at_fermi_levels": "below 0.62 eV", "formation_energy_in_r2scan_ev": -1.61, "correction_included_in_hse06_ev": 1.37, "bonds_of_the_added_Cu": "O at 1.81, O at 1.85, O at 1.86, O at 1.88 Å", "other_minima": [{"uncorrected_energy_over_this_in_hse06_ev": 0.22, "unpaired_electrons": 0}, {"uncorrected_energy_over_this_in_hse06_ev": 0.49, "unpaired_electrons": 2}], "unpaired_electrons_tried_in_either_method": [0, 2], "starts": {"HSE06": 3, "r²SCAN": 24}, "largest_force_ev_per_angstrom": 0.03, "relaxed_positions_of_atoms_that_moved_over_0.15_angstrom": {"In2": [9.59, 4.96, 6.18], "In3": [8.08, 2.33, 7.95], "In4": [6.59, 9.89, 7.66], "In9": [4.63, 3.75, 9.27], "In11": [7.71, 8.64, 10.67], "In14": [7.52, 5.68, 8.66], "In19": [8.68, 10.79, 2.5], "In21": [5.82, 0.92, 3.92], "In24": [0.77, 11.03, 3.93], "In26": [0.35, 1.75, 6.9], "In30": [5.03, 3.33, 2.0], "In35": [1.99, 3.03, 3.72], "In36": [2.29, 7.81, 2.43], "In37": [2.82, 1.12, 9.69], "In39": [3.29, 1.01, 6.24], "O46": [7.69, 1.31, 10.09], "O47": [1.88, 0.5, 7.74], "O51": [3.46, 8.0, 8.95], "O54": [3.27, 2.85, 8.01], "O55": [5.3, 1.9, 5.74], "O61": [1.94, 2.36, 5.63], "O62": [5.89, 9.63, 9.62], "O63": [5.57, 5.77, 9.1], "O66": [6.11, 3.02, 7.93], "O67": [4.91, 1.01, 9.2], "O68": [3.42, 5.49, -0.72], "O75": [6.45, 4.52, 0.9], "O77": [3.98, 2.95, 0.2], "O82": [6.39, 1.67, 1.92], "O85": [2.09, 8.88, 6.29], "O92": [3.92, 1.97, 3.26], "O93": [4.94, 11.07, 6.82], "O96": [6.76, 7.35, 0.99], "O97": [2.16, 10.41, 9.85], "O101": [1.0, 3.87, 2.13], "O103": [3.79, 5.24, 2.01], "Cu106": [5.57, 12.72, 7.37]}}, {"charge": "+2", "unpaired_electrons": 1, "carriers": "on or beside the defect", "lowest_of_the_charges_tried_at_fermi_levels": "above 0.62 eV and below 1.71 eV", "formation_energy_in_r2scan_ev": -1.42, "correction_included_in_hse06_ev": 0.78, "bonds_of_the_added_Cu": "O at 1.89, O at 1.91, O at 2.05, O at 2.15, In at 2.78 Å", "atoms_with_most_spin": [{"atom": "Cu106", "spin": 0.71}], "other_minima": [{"uncorrected_energy_over_this_in_hse06_ev": 0.1, "unpaired_electrons": 1}], "unpaired_electrons_tried_in_either_method": [1], "starts": {"HSE06": 2, "r²SCAN": 16}, "largest_force_ev_per_angstrom": 0.018, "relaxed_positions_of_atoms_that_moved_over_0.15_angstrom": {"In3": [8.04, 2.41, 8.04], "In4": [6.5, 9.82, 7.63], "In9": [4.6, 3.48, 9.35], "In18": [6.08, 0.38, 0.11], "In19": [8.68, 10.78, 2.52], "In21": [5.8, 0.9, 4.01], "In26": [0.36, 1.71, 6.94], "In30": [5.09, 3.29, 2.06], "In35": [2.04, 2.92, 3.71], "In37": [2.76, 0.99, 9.82], "In39": [3.34, 1.06, 6.38], "O46": [7.66, 1.32, 10.1], "O47": [1.87, 0.46, 7.83], "O54": [3.34, 2.81, 7.87], "O55": [5.37, 1.93, 5.8], "O56": [7.57, 0.34, 7.44], "O61": [1.92, 2.3, 5.64], "O63": [5.72, 6.54, 9.2], "O66": [6.3, 3.63, 8.2], "O67": [4.88, 1.18, 9.3], "O77": [3.9, 3.0, 0.38], "O82": [6.41, 1.63, 1.94], "O92": [3.95, 1.93, 3.26], "O93": [4.82, 10.88, 6.73], "Cu106": [5.71, 12.59, 7.42]}}, {"charge": "+1", "unpaired_electrons": 0, "carriers": "on or beside the defect", "lowest_of_the_charges_tried_at_fermi_levels": "above 1.71 eV", "formation_energy_in_r2scan_ev": -0.51, "correction_included_in_hse06_ev": 0.26, "bonds_of_the_added_Cu": "O at 1.96, O at 2.01, O at 2.17, O at 2.21, In at 2.60 Å", "other_minima": [{"uncorrected_energy_over_this_in_hse06_ev": 0.93, "unpaired_electrons": 2, "carriers": "some away from the defect"}], "unpaired_electrons_tried_in_either_method": [0, 2], "starts": {"HSE06": 2, "r²SCAN": 18}, "largest_force_ev_per_angstrom": 0.034, "relaxed_positions_of_atoms_that_moved_over_0.15_angstrom": {"In3": [7.99, 2.43, 8.06], "In4": [6.48, 9.79, 7.6], "In9": [4.6, 3.43, 9.35], "In19": [8.67, 10.79, 2.52], "In21": [5.78, 0.92, 4.06], "In26": [0.41, 1.7, 6.96], "In30": [5.1, 3.29, 2.08], "In37": [2.74, 0.98, 9.85], "In39": [3.49, 1.11, 6.52], "O46": [7.65, 1.33, 10.1], "O47": [1.9, 0.44, 7.86], "O54": [3.27, 2.86, 7.93], "O55": [5.36, 1.97, 5.81], "O61": [1.99, 2.28, 5.68], "O77": [3.89, 3.05, 0.42], "O82": [6.41, 1.64, 1.94], "O92": [3.94, 1.94, 3.25], "O93": [4.79, 10.76, 6.68], "Cu106": [5.97, 12.42, 7.56]}}, {"charge": "0", "unpaired_electrons": 1, "carriers": "some spread over the cell", "bonds_of_the_added_Cu": "O at 1.96, O at 2.01, O at 2.16, O at 2.21, In at 2.59 Å", "atoms_with_most_spin": [{"atom": "In21", "spin": 0.02, "from_the_added_atom_angstrom": 3.6, "bonds": "O at 2.08, O at 2.09, O at 2.16, O at 2.26, O at 2.32 Å"}], "unpaired_electrons_tried_in_either_method": [1], "starts": {"HSE06": 2, "r²SCAN": 16}, "largest_force_ev_per_angstrom": 0.012, "relaxed_positions_of_atoms_that_moved_over_0.15_angstrom": {"In3": [7.99, 2.43, 8.06], "In4": [6.48, 9.79, 7.61], "In9": [4.61, 3.43, 9.35], "In19": [8.68, 10.79, 2.52], "In21": [5.79, 0.92, 4.05], "In26": [0.41, 1.7, 6.96], "In30": [5.09, 3.3, 2.08], "In37": [2.74, 0.98, 9.85], "In39": [3.49, 1.11, 6.53], "O46": [7.66, 1.33, 10.1], "O47": [1.9, 0.44, 7.86], "O53": [2.84, 11.18, 4.69], "O54": [3.27, 2.86, 7.93], "O55": [5.36, 1.97, 5.81], "O61": [1.99, 2.28, 5.69], "O77": [3.89, 3.05, 0.42], "O82": [6.4, 1.64, 1.94], "O92": [3.94, 1.94, 3.25], "O93": [4.78, 10.76, 6.69], "Cu106": [5.97, 12.42, 7.55]}}, {"charge": "−1", "unpaired_electrons": 0, "carriers": "some spread over the cell", "bonds_of_the_added_Cu": "O at 1.97, O at 2.02, O at 2.15, O at 2.21, In at 2.59 Å", "unpaired_electrons_tried_in_either_method": [0], "starts": {"HSE06": 2, "r²SCAN": 18}, "largest_force_ev_per_angstrom": 0.018, "relaxed_positions_of_atoms_that_moved_over_0.15_angstrom": {"In3": [7.99, 2.43, 8.05], "In4": [6.49, 9.79, 7.61], "In9": [4.62, 3.43, 9.35], "In19": [8.69, 10.79, 2.51], "In21": [5.79, 0.92, 4.04], "In24": [0.91, 10.83, 4.17], "In26": [0.42, 1.7, 6.96], "In30": [5.09, 3.3, 2.07], "In37": [2.75, 0.99, 9.86], "In39": [3.5, 1.11, 6.53], "O46": [7.66, 1.33, 10.09], "O47": [1.91, 0.44, 7.86], "O53": [2.87, 11.2, 4.69], "O54": [3.27, 2.87, 7.93], "O55": [5.37, 1.97, 5.8], "O61": [2.0, 2.29, 5.69], "O77": [3.88, 3.04, 0.41], "O82": [6.4, 1.64, 1.94], "O85": [1.76, 9.11, 6.03], "O92": [3.93, 1.95, 3.25], "O93": [4.79, 10.76, 6.7], "Cu106": [5.97, 12.42, 7.53]}}]}